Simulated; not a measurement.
{"formula": "Cd2OS", "space_group": "Cmc2_1", "property": "spontaneous polarisation and its reversal", "method": {"name": "r²SCAN, by the Berry phase along a path from a relaxed non-polar structure, at 0 K", "program": "The DFT code, with our own scripts for that structure, the path, the branch and the barrier", "known_error": "In our tests on 22 ferroelectric phases, the polarisation at 0 K was typically 28% from the one measured at finite temperature and usually too high, by half or more in all five with barriers under 5 meV per atom. At worst it was 6.6 times the measured one in SrBi₂Ta₂O₉ and 3.5 times in Sn₂P₂S₆, or 1.9 and 2.3 times other published values, which we took up only after seeing those misses. No measurement tests the barrier or the field."}, "notes": ["The polarisation is the change from the reference, a non-polar structure halfway to the reversed crystal, on the one branch that the Berry phase follows over 6 points of a path from there to the crystal, which are interpolated and not relaxed. It is the charge that this route carries, and one that moves other atoms, or turns whole molecules, can give another size or the opposite sign.", "The reference was relaxed with its symmetry held, and is given with its own axes, origin and order of sites.", "The shifts of the crystal's sites run from the reference to the crystal, and are measured from the mean of the O atoms.", "The ideal field comes from the path's steepest slope of the energy against the polarisation, with the whole crystal turning over at once. Real crystals switch at far lower fields, by moving the walls between domains, if they don't break down first.", "Of three far references that were found, DFT was given only the two that a learned potential, PET-OMat, chose after relaxing each itself. No value here is the potential's.", "References were sought only in the crystal's primitive cell. An antipolar order that needs a larger cell wasn't tried, and could lie far lower, even below the crystal.", "Beside a near reference, a far one is taken for the top of the polar well only where a firm path with a low barrier leads to it.", "The remaining notes are on the crystal's structure and ground state.", "The gap of an oxide of Zn, Cd, In or tetravalent Sn in r²SCAN is often half the real one."], "caution": "Some of these results are doubtful; see the notes after them.", "values": {"spontaneous_polarisation_μC_per_cm2": 57.4, "switching_barrier_upper_bound_meV_per_atom": 19.8, "polar_well_depth_upper_bound_meV_per_atom": 18.4, "ideal_switching_field_upper_bound_MV_per_cm": 9.3, "its_components_along_the_axes_μC_per_cm2": {"c": -57.4}, "quanta_between_branches_μC_per_cm2": {"c": 64.2}, "shifts_along_the_polarisation_Å": {"Cd1": 0.86, "Cd2": 0.5, "O": 0.0, "S": 0.04}, "reference_band_gap_eV": 0.96, "reference_energy_above_the_crystal_meV_per_atom": 18.4, "reference_structure": {"space_group": "Cmcm", "cell": {"a": 3.852, "b": 14.585, "c": 5.167}, "sites": [["Cd", "4c", 0, 0.071, 0.25], ["Cd", "4c", 0, 0.3426, 0.25], ["O", "4c", 0, 0.9247, 0.25], ["S", "4c", 0, 0.6851, 0.25]]}}, "structure": {"cell": {"a": 3.66, "b": 13.643, "c": 6.087}, "sites": [["Cd", "4a", 0, 0.0644, 0], ["Cd", "4a", 0, 0.3306, 0.0594], ["O", "4a", 0, 0.0795, 0.6419], ["S", "4a", 0, 0.3188, 0.6351]], "relaxed_in": "r²SCAN", "starting_structure": "a calculated one from the Open Quantum Materials Database"}, "ground_state": {"method": "r²SCAN", "program": "dft", "energy_above_hull_meV_per_atom": 94, "magnetic_order": "none"}, "notes_on_the_results": {"notes": ["Those differ slightly, which adds to the error of any difference between the runs, and can by itself fail a check.", "The path has a hump, 65% of the way from the crystal to the reference. It may be far smaller or absent on a better path, and another route could be easier. Without the hump, the barrier would be the reference's own height.", "The path has a gap at every point that was calculated.", "The search went on to far references, which take a large shear, or a shift of over 1.2 Å for some atom or 0.56 Å as a root mean square. Their paths' values are printed only for comparison, since a real crystal may well not switch by so long a route.", "A far one, in space group C2/m, lies 6.0 meV per atom below the crystal. Its unrelaxed path's barrier is 159 meV per atom from the crystal's side and 165 from that lower structure's, and it carries 70.9 μC/cm².", "A far one, in space group P4/mmm, lies 143 meV per atom above the crystal. Its unrelaxed path's barrier is 275 meV per atom, and it carries 70.9 μC/cm².", "A far reference lies below the crystal, so the crystal is at best metastable.", "The remaining notes are on the crystal's structure and ground state.", "Another structure of this formula, one from Alexandria in space group I-42d, lies 22 meV per atom below the crystal."]}, "run_times": {"this_property": ["r²SCAN relaxation, 3 runs (8 atoms): from 15 s (120 k-points, 2 steps) to 53 s (112 k-points, 15 steps) on 4 vCPUs (AMD EPYC), summing to 95 s.", "r²SCAN relaxation, 6 runs (8 atoms): from 7 s (288 k-points, 2 steps) to 19 s (128 k-points, 12 steps) on 16 vCPUs (AMD EPYC), summing to 66 s.", "r²SCAN single point with band energies, 5 runs: from 8 s (4 atoms, 300 k-points, bands at 10 k-points) to 15 s (8 atoms, 72 k-points, bands at 103 k-points) on 4 vCPUs (AMD EPYC), summing to 59 s.", "r²SCAN single point with band energies (8 atoms, 168 k-points, bands at 469 k-points): 12 s on 16 vCPUs (AMD EPYC).", "r²SCAN single point with Berry-phase polarisation, 15 runs (8 atoms, 486 k-points): 19 to 50 s each on 4 vCPUs (AMD EPYC), summing to 8.6 min.", "r²SCAN single point with Berry-phase polarisation, 10 runs (8 atoms, 486 k-points): 14 to 21 s each on 16 vCPUs, summing to 3.0 min.", "The learned potential PET-OMat, screening of polarisation-switching paths (8 atoms, 3 paths): 11 s on 4 vCPUs (Intel Xeon).", "r²SCAN single point (4 atoms, 500 k-points): 8 s on 4 vCPUs (AMD EPYC).", "r²SCAN single point with Berry-phase polarisation (8 atoms, 486 k-points): 66 s on 4 vCPUs (AMD EPYC).", "Together these used 2.0 vCPU-hours."]}}